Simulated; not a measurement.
{"formula": "LaNb2Ir2", "space_group": "I4/mmm", "property": "Bader charges", "method": {"name": "r²SCAN, with Bader's analysis of the density", "program": "our DFT code", "known_error": "In our tests on over 100 crystals, our DFT code's and VASP's mean charges of an element differed by 0.01 e in the median, and by about 0.3 e at most, in perchlorates, where our DFT code's match a calculation with all the electrons."}, "notes": ["A Bader charge is not an oxidation state: in a salt it's usually smaller, and in an alloy it also counts how the atoms share the space.", "Our own script averages the atoms' charges, and gives any maximum of the density on a bond between two like atoms of a non-metal or metalloid to those atoms.", "Electrons between the atoms, as in an electride, count as an atom's unless the density has a maximum there.", "The values leave out spin–orbit coupling."], "structure": {"cell": {"a": 4.486, "c": 10.569}, "sites": [["La", "2a", 0, 0, 0], ["Nb", "4d", 0, 0.5, 0.25], ["Ir", "4e", 0, 0, 0.3714]], "relaxed_in": "r²SCAN", "starting_structure": "a calculated one from the Alexandria database"}, "values": {"mean_charges_e": {"La": 1.5, "Nb": 1.13, "Ir": -1.88}, "mean_basin_volumes_Å3": {"La": 22.1, "Nb": 15.3, "Ir": 26.8}}, "ground_state": {"method": "r²SCAN", "program": "our DFT code", "energy_above_hull_meV_per_atom": 1, "magnetic_order": "none"}, "run_times": {"this_property": ["Our DFT code, r²SCAN single point with Bader charges (5 atoms, 864 k-points): 15 s on 4 vCPUs (AMD EPYC)."]}}